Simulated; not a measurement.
{"step": "CH3N(CH3)CH2C(CH3)O* → CH3N(CH3)CHC(CH3)O* + H*", "face": "η₂-CuAl(001)", "about": "Part of a network of reactions for the thermal atomic layer deposition of CuAl on itself. The slab was cut from the crystal at rev-vdW-DF2's lattice (a = 12.064, b = 4.085, c = 6.914 Å), and is 11.3 Å thick, with its lowest 70% of atoms held and Al and Cu outermost. That cell is monoclinic, with β = 124.9°. In rev-vdW-DF2 it had the lowest surface energy of 43 endings of 6 low-index faces that aren't polar, each in its smallest cell, at chemical potentials midway between those of the film's equilibria with its two neighbouring solids. In rev-vdW-DF2's tests of this slab with Cl, CO and an adatom, a finer k-mesh than the energies' moved an energy of adsorption by up to 0.02 eV (1.6%), a wider cell (where the site was the same) by 0.01 eV (1.1%), and more held layers by 0.05 eV (3.6%), where the percentages are of those energies' mean size. The film is taken to be this form of the crystal, though it may grow in another, or be amorphous.", "method": "Plane-wave PAW DFT in our DFT code. rev-vdW-DF2 made the structures and vibrations, from starts that learned potentials proposed, and r²SCAN+rVV10, optB88-vdW and RPBE are single points on those structures. optB88-vdW is close kin to rev-vdW-DF2, so their agreement shows little, and RPBE has no dispersion, so it binds large fragments too weakly. A star marks what is adsorbed. Each fragment is alone in its cell on a clean face, where a film that grows is crowded and rough. Energies are electronic, with no zero-point energy unless they say so. The slab is Al60Cu55, with its lowest 80 atoms held, in a cell of 1.23 nm² by 30 Å, with a dipole correction. Its k-mesh is 2×2 shifted for structures and 3×3 shifted for energies, which are extrapolated from a Gaussian smearing of 0.2 eV. Each energy had a search for lower electronic states. rev-vdW-DF2's also tested for a magnet, and the other methods have spin only where it found one. Wavenumbers are with the slab held still, so by the reduced mass the stretch of a bond to one of its atoms is too low, by up to about half where that atom is much the lighter. Reactants and products are each at their lowest found, and apart, from runs that aren't among those timed here. Free molecules and solids were relaxed in rev-vdW-DF2 too, in cells and meshes of their own, and each method has one cutoff for them and the slab. Atoms count as bonded within 1.22 times the sum of their covalent radii plus 0.1 Å, and hollows of different stacking aren't told apart.", "search": "The learned potential PET-MAD began 18 scans and 40 guesses with the bonds half made, and refined the lowest, which it also tried at 24 other places. Another learned potential climbed from 32 copies of the lowest tops. DFT tried 2 of the lowest paths, and a lower one may exist. Moves between sites and conformers are taken to be faster than the step. One calculator jumped between all these structures, which is the likely cause of any warning on its trajectory's energy.", "known_errors": ["Against 15 barriers of small molecules on Ru, Rh, Ir and NiAl, derived from measurements (three are those of functionals that match molecular beams, one of them RPBE), the mean absolute error was 0.41 eV (46% of the mean size) in rev-vdW-DF2, 0.50 (55%) in r²SCAN+rVV10, 0.35 (39%) in optB88-vdW and 0.16 (18%) in RPBE. On average rev-vdW-DF2 put the 7 from the gas 0.56 eV (77%) too low, the 5 splittings on the surface 0.29 eV (31%) too low and the 3 recombinations 0.28 eV (22%) too high. In rev-vdW-DF2, 29 differences between them of over 0.2 eV (0.87 on average) were 58% off, and 86% had the right sign. So rev-vdW-DF2 missed our pass mark (0.2 eV and 25%, with differences under 50% off and 85% right in sign). RPBE met it. Trends between faces are barely tested. No measured case had a halogen, a precursor or a large ligand, or was on Mo or a silicide.", "A random 162 steps were searched again on PET-MAD alone, about three times as hard and from another seed. In rev-vdW-DF2 its top was over 0.1 eV lower (about 14% of a typical barrier) in 24, and that much higher in 11. Only 10 of the lower ones were converged saddles that lead to the products, and those were at most 0.5 eV lower.", "As a test of the program alone, VASP made r²SCAN+rVV10 single points on the same structures for 1099 steps of smaller fragments without spin. Its barriers differed from our DFT code's by a mean 0.004 eV (0.6% of their mean size), and by at most 0.03."], "outcome": "The top is a saddle that was converged on DFT's forces, with a negative curvature along its mode. DFT relaxations from its two sides gave the structures before and after it. Those could stop at 0.05 eV/Å, so either may be a shelf and no true minimum.", "top_above_the_reactants_eV": {"rev-vdW-DF2": 1.28, "r²SCAN+rVV10": 1.27, "optB88-vdW": 1.37, "RPBE": 1.21, "range": "0.16 eV, 12% of their mean size (0.10 eV without RPBE)"}, "top_above_the_free_molecule_eV": {"rev-vdW-DF2": -1.53, "r²SCAN+rVV10": -1.67, "optB88-vdW": -1.64, "RPBE": -0.11, "range": "1.56 eV, 126% of their mean size (0.14 eV without RPBE)", "signs": "agree"}, "reaction_energy_eV": {"rev-vdW-DF2": 0.25, "r²SCAN+rVV10": 0.24, "optB88-vdW": 0.25, "RPBE": 0.2, "range": "0.05 eV, 21% of their mean size (0.01 eV without RPBE)", "signs": "agree"}, "rates": {"about": "By transition-state theory, at kT/h over the highest in free energy of the top and the two sides, with no tunnelling, diffusion or count of equivalent paths. Where two fragments meet, a constant is per site, and is to be multiplied by both coverages. The adsorbate's atoms vibrate harmonically on a rigid slab, with imaginary modes and those under 50 cm⁻¹ raised to that, which understates the entropy of what is loosely bound.", "°C": [200, 300, 400], "forward": {"rev-vdW-DF2_zero_point_change_to_the_top_eV": -0.2, "rev-vdW-DF2_prefactor_over_the_top_at_300_°C_per_s": "7.9e+13", "log10_rate_constant_per_s": {"rev-vdW-DF2": [2.2, 4.4, 5.9], "r²SCAN+rVV10": [2.3, 4.4, 5.9], "optB88-vdW": [1.3, 3.6, 5.2], "RPBE": [3.0, 5.0, 6.4], "range": [1.7, 1.4, 1.2], "range_without_RPBE": [1.0, 0.8, 0.7]}}, "backward": {"rev-vdW-DF2_zero_point_change_to_the_top_eV": -0.05, "rev-vdW-DF2_prefactor_over_the_top_at_300_°C_per_s": "1.2e+13", "log10_rate_constant_per_s": {"rev-vdW-DF2": [2.6, 4.5, 5.8], "r²SCAN+rVV10": [2.6, 4.5, 5.8], "optB88-vdW": [1.6, 3.7, 5.1], "RPBE": [2.9, 4.7, 6.0], "range": [1.3, 1.0, 0.9], "range_without_RPBE": [1.0, 0.8, 0.7]}}, "from_the_gas": {"about": "Of an ideal gas that is trapped at every collision, and then either leaves or takes this step, on 15 sites a nm².", "collisions_per_site_and_s_at_10_Pa": [8000.0, 7300.0, 6700.0], "log10_chance_per_collision": {"rev-vdW-DF2": [0.0, 0.0, 0.0], "r²SCAN+rVV10": [0.0, 0.0, 0.0], "optB88-vdW": [0.0, 0.0, 0.0], "RPBE": [-4.3, -4.5, -4.7], "range": [4.3, 4.5, 4.7], "range_without_RPBE": [0.0, 0.0, 0.0]}}}, "in_rev-vdW-DF2": {"apart": {"CH3N(CH3)CH2C(CH3)O*": "C to 1 Al; O to 1 Al; N to 1 Al", "CH3N(CH3)CHC(CH3)O*": "O to 1 Al; C to 1 Al; N to 1 Al", "H*": "H to 1 Al"}, "along_the_path": {"before": {"eV_against_the_top_on_the_structures_mesh": -0.17, "parting_C7–H8_Å": 1.14, "bonded": "O to 1 Al; N to 1 Al"}, "top": {"eV_against_the_top_on_the_structures_mesh": 0.0, "parting_C7–H8_Å": 1.48, "bonded": "O to 1 Al; H to 1 Cu; N to 1 Al"}, "after": {"eV_against_the_top_on_the_structures_mesh": -0.55, "parting_C7–H8_Å": 3.2, "bonded": "O to 1 Al; H to 1 Al and 1 Cu; N to 1 Al"}}, "at_the_top": {"bonds_to_the_slab_Å": {"O6–Al(s)": [1.8], "H8–Cu(s)": [1.73], "N10–Al(s)": [2.16]}, "own_bonds_Å": {"C1–C5": 1.49, "C5–O6": 1.31, "C5–C7": 1.4, "C7–N10": 1.48, "N10–C11": 1.49, "N10–C15": 1.49}, "bader_charge_e": -0.86, "bader_charges_e": {"C1": 0.02, "C5": 0.69, "O6": -1.37, "C7": 0.2, "N10": -1.11, "C11": 0.27, "C15": 0.28}, "work_function_eV": {"clean": 4.09, "with_it": 3.19}, "d_band_centre_of_the_bonded_atoms_when_clean_eV": -3.45, "largest_move_of_a_slab_atom_Å": 0.38, "wavenumbers_cm-1": "810i 72 73 79 114 142 160 189 221 248 286 313 345 352 406 463 487 517 583 736 815 912 949 979 992 1002 1018 1077 1079 1141 1161 1219 1234 1347 1361 1378 1397 1408 1419 1420 1430 1437 1455 1505 2872 2908 2931 2965 2991 2997 3025 3031 3043 3068", "structure_Å": "C1 0.00 0.00 3.30; H2 -0.62 -0.73 3.86; H3 -0.66 0.43 2.52; H4 0.32 0.81 3.98; C5 1.15 -0.69 2.66; O6 0.88 -1.72 1.89; C7 2.43 -0.12 2.70; H8 2.49 0.85 1.58; H9 2.61 0.57 3.53; N10 3.64 -0.89 2.31; C11 3.64 -2.29 2.82; H12 4.58 -2.76 2.52; H13 3.56 -2.29 3.92; H14 2.80 -2.84 2.39; C15 4.81 -0.20 2.92; H16 5.74 -0.67 2.56; H17 4.75 -0.28 4.02; H18 4.81 0.86 2.63; Al(s) 0.52 -2.27 0.22; Cu(s) 2.82 1.62 0.08; Al(s) 3.83 -0.69 0.16"}}, "notes": ["No barrier was sought between the gas and its adsorbed state."], "run_times": ["a search for a fragment's poses with the learned potential PET-MAD (133 atoms): 1,837 s on 16 vCPUs (Intel Xeon).", "a search for a step's saddles with the learned potential PET-MAD (133 atoms): 2,793 s on 16 vCPUs (Intel Xeon).", "rev-vdW-DF2 search for a saddle and its ends in our DFT code, with the learned potential PET-MAD choosing the steps, 2 runs (133 atoms): 600 to 1,356 s each on 16 vCPUs (AMD EPYC, Intel Xeon).", "rev-vdW-DF2 relaxation of a slab in our DFT code (115 atoms): 109 s on 16 vCPUs (Intel Xeon).", "rev-vdW-DF2 single point on a slab in our DFT code, with a search for lower electronic states, 3 runs (115 to 133 atoms): 36 to 1,577 s each on 16 vCPUs (AMD EPYC, Intel Xeon).", "r²SCAN+rVV10 single point on a slab in our DFT code, with a search for lower electronic states, 2 runs (115 to 133 atoms): 228 to 832 s each on 16 vCPUs (AMD EPYC, Intel Xeon).", "optB88-vdW single point on a slab in our DFT code, with a search for lower electronic states, 2 runs (115 to 133 atoms): 135 to 146 s each on 16 vCPUs (Intel Xeon).", "RPBE single point on a slab in our DFT code, with a search for lower electronic states, 2 runs (115 to 133 atoms): 49 to 85 s each on 16 vCPUs (AMD EPYC).", "searches for saddles and their ends with a learned potential, and not DFT (133 atoms): 23 s on one shared H100.", "rev-vdW-DF2 force constants of an adsorbate by finite differences in our DFT code, 3 runs (133 atoms): 837 to 1,088 s each on 16 vCPUs (AMD EPYC, Intel Xeon)."]}